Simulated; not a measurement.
{"material": "amorphous Hf₅₇Ti₂₄Al₁₁Si₈ oxide", "family": "amorphous high-κ oxides", "design": {"base": "Hf", "second": "Al", "second_percent": 11, "third": "Ti", "third_percent": 24, "fourth": "Si", "fourth_percent": 8, "nitrogen": 0}, "nominal_atomic_percent": {"Al": 3.74, "Hf": 19.35, "O": 66.04, "Si": 2.72, "Ti": 8.15}, "method": "One cell of this glass, which learned potentials quenched from the melt and DFT then relaxed. One cell's values scatter about the glass's. Springs kept the hot anions from pairing. So fast a quench leaves more disorder than a real glass has, and the composition may really crystallise or unmix. VASP then calculated the cells in r²SCAN+rVV10 at one k-point, without spin. A cell counts as relaxed if no force is over 0.15 eV/Å. A learned potential proposes how the ions follow a strain or a field, and directions in which it slides are pinned. That can leave one cell's modulus a fifth too high. The moduli are Voigt's averages, an upper bound. Neighbours are counted within 1.32 times the cation's usual distance to its three nearest anions, and their means are over the cations. The mean bond length averages each kind of bond's median. The formation energy is from the elements' crystals and molecules, whose runs had their own cutoff and k-meshes, with no correction. The electrons' responses are plain r²SCAN's. The spectrum is of independent electrons on a finer mesh, with the empty bands raised by HSE06's shift. Tauc's line is fitted where α is 30,000 to 200,000 per cm, and no gap is given where it ends well below the cells' lowest transitions. The index is at 633 nm, from ε∞ in a finite field, with that spectrum's dispersion.", "check_against_measurements": {"summary": "Against measurements on dense films and bulk glasses of oxides and oxynitrides, this method's mean error, and its root-mean-square error in a change, were: density 1% low and 5% (45 cases); Young's modulus 18% low and 21% (29 cases); index 1% high and 3% (34 cases); dielectric constant κ 3% low and 37% (76 cases); Tauc gap 13% low and 23% (31 cases, and 1 with no value). Over amorphous materials of all sorts, they were 1% high and 2% for 50 bond lengths, and 1% high and 13% for 53 coordination numbers. No formation energy or thermal conductivity was compared.", "properties": {"density": {"bar": "met", "least_change_taken_as_resolved": "12%"}, "Young's modulus": {"bar": "missed, with an error in a change of 21% (23% among films), against a bar of 11% and 64% for predicting no change", "least_change_taken_as_resolved": "26%"}, "refractive index": {"bar": "missed, with an error in a change of 4.1% among films, against a bar of 3.5% and 19% for predicting no change", "least_change_taken_as_resolved": "7%"}, "dielectric constant κ": {"bar": "missed, with an error in a change of 37% (45% among films), against a bar of 15% and 90% for predicting no change", "least_change_taken_as_resolved": "57%"}, "Tauc gap": {"bar": "missed, with an error in a change of 23%, against a bar of 9% and 39% for predicting no change", "least_change_taken_as_resolved": "26%"}, "mean bond length": {"bar": "missed, with an error in a change of 2.7% among films, against a bar of 2% and 22% for predicting no change", "least_change_taken_as_resolved": "4%"}, "mean coordination number": {"bar": "missed, with an error in a change of 13% (15% among films), against a bar of 10% and 69% for predicting no change", "least_change_taken_as_resolved": "17%"}}}, "atoms_in_the_cell": {"Al": 4, "Hf": 20, "O": 66, "Si": 2, "Ti": 8}, "density_g_per_cm3": 7.241, "youngs_modulus_gpa": 148.47, "mean_coordination": 5.941, "mean_bond_length_angstrom": 2.019, "formation_energy_ev_per_atom": -3.525, "static_dielectric_constant": 16.997, "refractive_index": 2.085, "tauc_gap_ev": 4.713, "bulk_modulus_gpa": 134.379, "shear_modulus_gpa": 56.416, "electronic_dielectric_constant": 4.202, "hse06_gap_between_levels_at_gamma_ev": 4.588, "failures": [], "structure_from_the_learned_potential": {"cubic_cell_side_angstrom": 10.604, "positions_angstrom": {"Al": [[0.331, 5.683, 1.727], [6.269, 8.166, 6.603], [7.561, 3.339, 9.585], [4.926, 2.62, 9.41]], "Hf": [[5.451, 9.04, 10.153], [8.547, 6.288, 4.372], [0.408, 2.499, 0.774], [1.178, 10.574, 6.94], [2.334, 4.822, 3.925], [0.732, 7.449, 9.862], [2.175, 4.565, 8.257], [9.438, 6.534, 7.351], [7.826, 4.338, 2.203], [7.514, 3.607, 5.984], [5.145, 1.317, 1.463], [7.996, 6.582, 10.373], [9.471, 9.924, 9.143], [1.297, 7.995, 4.334], [9.82, 1.975, 3.802], [8.977, 9.235, 5.162], [4.059, 2.258, 6.49], [3.121, 7.404, 1.464], [6.841, 8.5, 2.122], [3.975, 9.91, 4.194]], "O": [[1.44, 8.692, 0.979], [5.856, 9.166, 8.086], [5.894, 3.846, 2.149], [3.735, 0.417, 2.599], [7.972, 7.554, 6.266], [6.015, 4.032, 8.724], [9.553, 5.39, 2.922], [3.553, 3.192, 3.753], [8.224, 3.077, 4.218], [9.015, 5.058, 6.007], [0.95, 9.284, 8.934], [5.491, 3.48, 5.718], [7.253, 1.551, 6.111], [3.716, 5.13, 9.782], [10.188, 7.392, 5.27], [6.403, 2.205, 10.396], [7.812, 0.272, 8.707], [6.254, 10.284, 1.142], [2.217, 6.466, 5.336], [9.961, 9.575, 6.878], [7.395, 6.464, 1.807], [0.544, 1.219, 2.482], [2.2, 1.561, 6.003], [0.721, 6.173, 8.261], [1.329, 6.482, 2.936], [5.922, 9.668, 3.649], [2.394, 3.942, 6.165], [7.469, 8.518, 0.143], [8.542, 0.332, 4.021], [3.482, 6.013, 7.596], [3.038, 8.357, 3.246], [7.097, 9.734, 5.947], [4.835, 0.601, 5.549], [9.567, 2.791, 9.906], [0.675, 3.515, 4.47], [0.432, 3.352, 7.462], [1.511, 3.665, 10.018], [8.374, 2.988, 7.865], [2.734, 0.239, 8.17], [5.988, 1.767, 3.341], [5.313, 1.5, 7.99], [10.46, 1.014, 8.347], [9.318, 2.878, 1.922], [7.838, 4.546, 0.229], [8.117, 8.131, 3.679], [3.514, 5.411, 2.062], [4.71, 8.264, 5.604], [3.405, 8.398, 10.075], [10.5, 1.559, 5.73], [0.027, 9.324, 3.404], [3.947, 2.768, 0.427], [1.774, 6.157, 0.409], [2.106, 9.506, 5.472], [8.277, 5.626, 8.566], [9.954, 6.545, 0.504], [4.303, 0.197, 10.308], [5.762, 6.401, 6.909], [9.38, 7.889, 9.032], [3.53, 3.044, 8.285], [5.055, 7.951, 1.397], [1.456, 0.73, 0.26], [5.941, 6.868, 9.644], [9.692, 10.129, 0.537], [1.252, 4.064, 1.878], [6.95, 5.121, 4.258], [4.312, 5.505, 4.449]], "Si": [[9.875, 2.521, 8.329], [1.089, 2.815, 5.913]], "Ti": [[5.179, 5.687, 8.576], [0.452, 10.097, 1.692], [6.568, 0.299, 7.453], [2.581, 10.219, 9.844], [2.956, 4.337, 0.63], [4.039, 6.591, 5.891], [6.69, 0.634, 4.516], [5.194, 3.931, 3.805]]}}, "structure_relaxed_by_dft": {"cubic_cell_side_angstrom": 10.586, "positions_angstrom": {"Al": [[0.317, 5.668, 1.727], [6.269, 8.149, 6.591], [7.557, 3.334, 9.564], [4.926, 2.606, 9.403]], "Hf": [[5.451, 9.034, 10.153], [8.517, 6.274, 4.361], [0.402, 2.499, 0.76], [1.183, 10.527, 6.944], [2.314, 4.812, 3.911], [0.742, 7.445, 9.849], [2.161, 4.558, 8.228], [9.442, 6.527, 7.327], [7.796, 4.336, 2.193], [7.462, 3.614, 5.966], [5.16, 1.358, 1.473], [7.989, 6.574, 10.348], [9.456, 9.908, 9.133], [1.304, 7.971, 4.332], [9.785, 1.995, 3.783], [8.98, 9.229, 5.148], [4.021, 2.211, 6.522], [3.125, 7.392, 1.462], [6.841, 8.505, 2.123], [3.967, 9.889, 4.191]], "O": [[1.43, 8.663, 0.997], [5.873, 9.144, 8.082], [5.874, 3.774, 2.122], [3.742, 0.405, 2.587], [7.968, 7.548, 6.26], [6.007, 4.016, 8.709], [9.532, 5.372, 2.916], [3.508, 3.169, 3.665], [8.176, 3.068, 4.198], [8.98, 5.049, 5.994], [0.96, 9.291, 8.923], [5.435, 3.437, 5.721], [7.229, 1.559, 6.096], [3.716, 5.142, 9.772], [10.169, 7.367, 5.259], [6.406, 2.2, 10.388], [7.819, 0.311, 8.685], [6.247, 10.284, 1.151], [2.212, 6.442, 5.336], [9.949, 9.533, 6.886], [7.387, 6.457, 1.814], [0.54, 1.227, 2.47], [2.166, 1.538, 5.995], [0.74, 6.175, 8.243], [1.322, 6.471, 2.929], [5.917, 9.654, 3.645], [2.393, 3.914, 6.146], [7.469, 8.522, 0.139], [8.526, 0.343, 4.006], [3.495, 5.984, 7.576], [3.051, 8.32, 3.25], [7.091, 9.724, 5.936], [4.822, 0.579, 5.558], [9.535, 2.786, 9.879], [0.662, 3.51, 4.455], [0.43, 3.352, 7.447], [1.5, 3.665, 9.996], [8.353, 2.995, 7.831], [2.77, 0.266, 8.132], [5.932, 1.781, 3.386], [5.309, 1.485, 7.995], [10.451, 1.011, 8.334], [9.297, 2.88, 1.906], [7.815, 4.548, 0.221], [8.101, 8.128, 3.688], [3.511, 5.407, 2.061], [4.731, 8.232, 5.574], [3.397, 8.415, 10.062], [10.439, 1.563, 5.725], [0.035, 9.327, 3.428], [3.943, 2.773, 0.419], [1.774, 6.149, 0.405], [2.111, 9.475, 5.473], [8.266, 5.623, 8.547], [9.94, 6.531, 0.503], [4.315, 0.233, 10.287], [5.77, 6.384, 6.893], [9.375, 7.876, 9.025], [3.529, 3.051, 8.294], [5.059, 7.943, 1.393], [1.459, 0.737, 0.249], [5.927, 6.87, 9.638], [9.686, 10.128, 0.548], [1.243, 4.063, 1.873], [6.914, 5.1, 4.24], [4.29, 5.443, 4.454]], "Si": [[9.845, 2.513, 8.298], [1.066, 2.802, 5.899]], "Ti": [[5.184, 5.676, 8.564], [0.465, 10.087, 1.697], [6.567, 0.303, 7.441], [2.608, 10.238, 9.817], [2.951, 4.339, 0.623], [4.043, 6.559, 5.871], [6.686, 0.626, 4.511], [5.159, 3.856, 3.787]]}}, "run_times": ["melt and quench on the learned potential PET-MAD-S 1.6 (with VASP's single points, to correct its pressure), 6 runs (100 to 101 atoms): 5,881 to 10,526 s each on 4 vCPUs (AMD EPYC).", "r²SCAN+rVV10 relaxation in VASP, 6 runs (100 to 101 atoms): 531 to 2,384 s each on 16 vCPUs (AMD EPYC).", "r²SCAN response to a field in VASP, 4 runs (100 atoms): 1,229 to 2,133 s each on 16 vCPUs (AMD EPYC, Intel Xeon).", "r²SCAN+rVV10 force constants in VASP, 4 runs (100 atoms): 871 to 1,714 s each on 16 vCPUs (AMD EPYC, Intel Xeon).", "r²SCAN+rVV10 elastic constants in VASP, 5 runs (100 to 101 atoms): 1,457 to 6,077 s each on 16 vCPUs (AMD EPYC, Intel Xeon).", "HSE06 levels in VASP, 4 runs (100 atoms): 189 to 245 s each on 16 vCPUs (AMD EPYC).", "r²SCAN optical spectrum in VASP, 4 runs (100 atoms): 606 to 1,026 s each on 16 vCPUs (AMD EPYC).", "r²SCAN+rVV10 elastic constants in VASP, with no result: 1,187 s on 16 vCPUs (Intel Xeon)."]}